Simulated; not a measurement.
{"material": "NiAl(110) on B-ended ScB₂(11−21) (aluminium diboride structure)", "family": "metal films on borides", "design": {"metal": "NiAl(110)", "substrate": "ScB2(11-21):B"}, "interface": "NiAl(110) on B-ended ScB₂(11−21) (aluminium diboride structure)", "metal_structure": "caesium chloride", "model": "A clean film on a clean face, at 0 K. It is strained to a common cell with at least six of its atoms to a layer, and never to a smaller one or a multiple of that, even where the two lattices match, so it usually meets the face at many different sites. The work of adhesion is the work to part them, or twice the metal's surface energy if that is less. The contact angle follows from it by the Young–Dupré equation.", "method": "r²SCAN+rVV10 with PAW at 450 eV, in the DFT code. The learned potential PET-MAD searched for the face's reconstruction and the film's placing, and DFT relaxed the lowest that it found, with the ceramic's lower half held and the film's outer layers rigid. There is no dipole correction. Each material's crystal and surface energy, and an insulator's band edges, were calculated once beforehand, and aren't among this design's timed runs.", "check_against_measurements": {"summary": "The work of adhesion was compared with published wetting, mostly read at second hand (Samsonov 1973, Passerone 2006 and 2007, and others). Nearly all is of liquid drops, whose works were divided by 0.78, the median ratio of the liquids' measured tensions to the calculated surface energies. On 18 pairs, changes were 1.21 J/m² off, against 1.36 for predicting none. All 18 were calculated to wet fully, though 13 were measured at over 90°, perhaps on oxidised faces. Each value is then twice the metal's surface energy, whatever the substrate. With one disputed pair, Cu on TiB₂, the method is no better than predicting no change. The height is unchecked. Those pairs are all on TiB₂, ZrB₂ and HfB₂, so the other borides are unchecked, as are films of Sb, Bi and compounds.", "properties": {"work of adhesion": {"bar": "missed, with an error in a change of 1.21 J/m² where at most 0.45 was allowed, and 55% of signs right where 80% were needed", "least_change_taken_as_resolved": "1.3 J/m²"}}}, "warnings": ["This face's ending names its highest atoms, or an ionic crystal's highest cation, which needn't make up its whole outer plane.", "The film is perfectly ordered, and none of its elements is let gather at a face. Its contact angle is only formal."], "work_of_adhesion_J_per_m2": 3.47, "work_to_part_J_per_m2": 3.47, "work_to_part_before_sides_relax_J_per_m2": 4.7, "work_to_part_by_PET_MAD_J_per_m2": 3.06, "given_back_as_sides_relax_J_per_m2": {"film": 0.45, "ceramic": 0.79}, "contact_angle_degrees": 43, "metal_surface_energy_J_per_m2": 2.0, "ceramic_surface_energy_mean_of_both_faces_J_per_m2": 3.21, "first_layer_above_highest_ceramic_atom_angstrom": 1.54, "first_layer_to_nearest_ceramic_atom": {"Al–B": {"least_angstrom": 2.13, "mean_angstrom": 2.26, "film_atoms": 7, "film_atoms_near_the_least": 7, "near_means_within_angstrom": 0.35}, "Al–Sc": {"least_angstrom": 2.73, "mean_angstrom": 2.94, "film_atoms": 7, "film_atoms_near_the_least": 5, "near_means_within_angstrom": 0.35}, "Ni–B": {"least_angstrom": 1.99, "mean_angstrom": 2.13, "film_atoms": 7, "film_atoms_near_the_least": 7, "near_means_within_angstrom": 0.35}, "Ni–Sc": {"least_angstrom": 2.62, "mean_angstrom": 2.83, "film_atoms": 7, "film_atoms_near_the_least": 5, "near_means_within_angstrom": 0.35}}, "in_the_top_angstrom_of_a_cell_of_the_bare_face": "2 B and 1 Sc", "area_angstrom2": 83.8, "film_principal_strains": [0.0665, -0.0279], "angle_as_laid_between_film_shortest_in_plane_bond_and_face_shortest_repeat_degrees": 14.4, "k_mesh": [3, 3, 1], "crystals": ["ScB₂ is indexed in P6/mmm, with a = 3.139 Å, c = 3.518 Å, as DFT relaxed it. It started from the Crystallography Open Database's entry 1510831, which PET-MAD relaxed first.", "NiAl is indexed in Pm-3m, with a = 2.857 Å, as DFT relaxed it. It started from the Crystallography Open Database's entry 9008802, which PET-MAD relaxed first."], "structure_relaxed_by_PET_MAD": {"cell_angstrom": [[1.556, 8.885, 0.0], [-9.43, 0.0, 0.0], [0.0, 0.0, 26.6]], "elements": ["B", "B", "B", "B", "B", "B", "B", "B", "Sc", "Sc", "Sc", "Sc", "B", "B", "B", "B", "B", "B", "B", "B", "Sc", "Sc", "Sc", "Sc", "B", "B", "B", "B", "B", "B", "B", "B", "Sc", "Sc", "Sc", "Sc", "B", "B", "B", "B", "B", "B", "B", "B", "Sc", "Sc", "Sc", "Sc", "B", "B", "B", "B", "B", "B", "B", "B", "Sc", "Sc", "Sc", "Sc", "B", "B", "B", "B", "B", "B", "B", "B", "Sc", "Sc", "Sc", "Sc", "Al", "Al", "Al", "Al", "Al", "Al", "Al", "Ni", "Ni", "Ni", "Ni", "Ni", "Ni", "Ni", "Al", "Al", "Al", "Al", "Al", "Al", "Al", "Ni", "Ni", "Ni", "Ni", "Ni", "Ni", "Ni", "Al", "Al", "Al", "Al", "Al", "Al", "Al", "Ni", "Ni", "Ni", "Ni", "Ni", "Ni", "Ni", "Al", "Al", "Al", "Al", "Al", "Al", "Al", "Ni", "Ni", "Ni", "Ni", "Ni", "Ni", "Ni"], "positions_angstrom": [[0.217, 8.644, 13.271], [-2.679, 4.369, 13.299], [-4.514, 8.555, 13.254], [-7.384, 4.297, 13.332], [-1.675, 5.715, 13.295], [-4.924, 1.128, 13.403], [-6.36, 5.72, 13.267], [-0.224, 1.136, 13.322], [-2.182, 8.065, 12.544], [-5.144, 3.646, 12.679], [-6.871, 8.076, 12.606], [-0.423, 3.676, 12.673], [-0.78, 6.139, 11.864], [-3.92, 1.639, 11.985], [-5.503, 6.122, 11.833], [-8.632, 1.645, 11.95], [0.204, 7.59, 11.862], [-2.858, 3.174, 11.97], [-4.516, 7.58, 11.83], [-7.575, 3.172, 11.952], [-7.859, 5.559, 11.239], [-1.584, 1.118, 11.25], [-3.147, 5.564, 11.233], [-6.296, 1.115, 11.262], [1.284, 7.964, 10.48], [-1.823, 3.516, 10.515], [-3.44, 7.964, 10.463], [-6.537, 3.511, 10.514], [-0.783, 4.993, 10.494], [-3.929, 0.562, 10.507], [-5.5, 4.987, 10.487], [-8.643, 0.56, 10.499], [-1.068, 7.408, 9.745], [-4.187, 2.964, 9.798], [-5.79, 7.407, 9.743], [0.526, 2.964, 9.795], [0.244, 5.374, 9.064], [-2.892, 0.932, 9.064], [-4.471, 5.374, 9.064], [-7.607, 0.932, 9.064], [-8.141, 6.855, 9.064], [-1.846, 2.412, 9.064], [-3.426, 6.855, 9.064], [-6.562, 2.412, 9.064], [-6.81, 4.807, 8.363], [-0.516, 0.364, 8.363], [-2.096, 4.807, 8.363], [-5.231, 0.364, 8.363], [-2.374, 7.225, 7.606], [-5.509, 2.782, 7.606], [-7.089, 7.225, 7.606], [-0.794, 2.782, 7.606], [-1.332, 8.702, 7.607], [-4.467, 4.26, 7.607], [-6.047, 8.702, 7.607], [0.248, 4.26, 7.607], [-0.017, 6.668, 6.86], [-3.152, 2.225, 6.86], [-4.732, 6.668, 6.86], [-7.867, 2.225, 6.86], [-8.063, 4.654, 6.289], [-1.768, 0.211, 6.289], [-3.348, 4.654, 6.289], [-6.483, 0.211, 6.289], [-7.085, 6.038, 6.289], [-0.79, 1.596, 6.289], [-2.37, 6.038, 6.289], [-5.505, 1.596, 6.289], [-2.589, 8.483, 5.5], [-5.724, 4.04, 5.5], [-7.304, 8.483, 5.5], [-1.009, 4.04, 5.5], [-4.009, 13.643, 15.145], [-5.898, 9.83, 14.708], [-7.969, 5.993, 14.833], [-8.442, 11.12, 15.136], [-10.4, 7.274, 14.963], [-11.004, 12.224, 15.103], [-3.414, 8.51, 15.12], [-3.238, 5.886, 14.715], [-3.723, 11.111, 15.119], [-5.645, 7.257, 14.874], [-6.232, 12.311, 15.097], [-8.156, 8.631, 15.023], [-8.785, 13.592, 15.031], [-10.727, 9.725, 14.377], [-4.48, 6.618, 16.992], [-4.979, 11.704, 17.088], [-6.929, 7.905, 17.001], [-7.44, 13.013, 17.055], [-9.448, 9.2, 17.013], [-9.937, 14.269, 17.036], [-2.464, 10.402, 17.041], [-2.756, 12.929, 17.099], [-4.718, 9.16, 17.014], [-5.217, 14.297, 17.073], [-7.154, 10.41, 17.008], [-9.186, 6.666, 16.944], [-9.666, 11.768, 17.093], [-11.655, 7.877, 17.109], [-3.942, 13.625, 19.079], [-5.956, 9.817, 19.079], [-7.97, 6.009, 19.079], [-8.428, 11.086, 19.079], [-10.442, 7.278, 19.079], [-10.9, 12.355, 19.079], [-3.484, 8.548, 19.079], [-3.256, 6.009, 19.079], [-3.713, 11.086, 19.079], [-5.727, 7.278, 19.079], [-6.185, 12.355, 19.079], [-8.199, 8.548, 19.079], [-8.657, 13.625, 19.079], [-10.671, 9.817, 19.079], [-4.492, 6.644, 21.1], [-4.949, 11.721, 21.1], [-6.963, 7.913, 21.1], [-7.421, 12.99, 21.1], [-9.435, 9.182, 21.1], [-9.893, 14.259, 21.1], [-2.477, 10.452, 21.1], [-2.706, 12.99, 21.1], [-4.72, 9.182, 21.1], [-5.178, 14.259, 21.1], [-7.192, 10.451, 21.1], [-9.206, 6.644, 21.1], [-9.664, 11.721, 21.1], [-11.678, 7.913, 21.1]]}, "structure_relaxed_by_DFT": {"cell_angstrom": [[1.556, 8.885, 0.0], [-9.43, 0.0, 0.0], [0.0, 0.0, 26.6]], "elements": ["B", "B", "B", "B", "B", "B", "B", "B", "Sc", "Sc", "Sc", "Sc", "B", "B", "B", "B", "B", "B", "B", "B", "Sc", "Sc", "Sc", "Sc", "B", "B", "B", "B", "B", "B", "B", "B", "Sc", "Sc", "Sc", "Sc", "B", "B", "B", "B", "B", "B", "B", "B", "Sc", "Sc", "Sc", "Sc", "B", "B", "B", "B", "B", "B", "B", "B", "Sc", "Sc", "Sc", "Sc", "B", "B", "B", "B", "B", "B", "B", "B", "Sc", "Sc", "Sc", "Sc", "Al", "Al", "Al", "Al", "Al", "Al", "Al", "Ni", "Ni", "Ni", "Ni", "Ni", "Ni", "Ni", "Al", "Al", "Al", "Al", "Al", "Al", "Al", "Ni", "Ni", "Ni", "Ni", "Ni", "Ni", "Ni", "Al", "Al", "Al", "Al", "Al", "Al", "Al", "Ni", "Ni", "Ni", "Ni", "Ni", "Ni", "Ni", "Al", "Al", "Al", "Al", "Al", "Al", "Al", "Ni", "Ni", "Ni", "Ni", "Ni", "Ni", "Ni"], "positions_angstrom": [[0.214, 8.616, 13.266], [-2.706, 4.388, 13.256], [-4.51, 8.569, 13.26], [-7.395, 4.315, 13.322], [-1.667, 5.711, 13.271], [-4.9, 1.13, 13.397], [-6.38, 5.72, 13.268], [-0.253, 1.123, 13.319], [-2.192, 8.054, 12.549], [-5.149, 3.644, 12.688], [-6.872, 8.083, 12.615], [-0.453, 3.665, 12.682], [-0.795, 6.143, 11.846], [-3.939, 1.645, 11.952], [-5.532, 6.143, 11.82], [-8.655, 1.649, 11.947], [0.19, 7.594, 11.84], [-2.893, 3.197, 11.93], [-4.537, 7.597, 11.817], [-7.614, 3.196, 11.935], [-7.866, 5.56, 11.226], [-1.598, 1.111, 11.257], [-3.154, 5.565, 11.224], [-6.303, 1.116, 11.272], [1.283, 7.971, 10.476], [-1.826, 3.515, 10.508], [-3.444, 7.967, 10.462], [-6.546, 3.519, 10.508], [-0.792, 4.988, 10.486], [-3.94, 0.563, 10.496], [-5.511, 4.991, 10.482], [-8.65, 0.563, 10.497], [-1.069, 7.407, 9.746], [-4.194, 2.963, 9.793], [-5.792, 7.408, 9.744], [0.524, 2.963, 9.796], [0.244, 5.374, 9.064], [-2.892, 0.932, 9.064], [-4.471, 5.374, 9.064], [-7.607, 0.932, 9.064], [-8.141, 6.855, 9.064], [-1.846, 2.412, 9.064], [-3.426, 6.855, 9.064], [-6.562, 2.412, 9.064], [-6.81, 4.807, 8.363], [-0.516, 0.364, 8.363], [-2.096, 4.807, 8.363], [-5.231, 0.364, 8.363], [-2.374, 7.225, 7.606], [-5.509, 2.782, 7.606], [-7.089, 7.225, 7.606], [-0.794, 2.782, 7.606], [-1.332, 8.702, 7.607], [-4.467, 4.26, 7.607], [-6.047, 8.702, 7.607], [0.248, 4.26, 7.607], [-0.017, 6.668, 6.86], [-3.152, 2.225, 6.86], [-4.732, 6.668, 6.86], [-7.867, 2.225, 6.86], [-8.063, 4.654, 6.289], [-1.768, 0.211, 6.289], [-3.348, 4.654, 6.289], [-6.483, 0.211, 6.289], [-7.085, 6.038, 6.289], [-0.79, 1.596, 6.289], [-2.37, 6.038, 6.289], [-5.505, 1.596, 6.289], [-2.589, 8.483, 5.5], [-5.724, 4.04, 5.5], [-7.304, 8.483, 5.5], [-1.009, 4.04, 5.5], [-3.966, 13.665, 15.143], [-5.883, 9.835, 14.736], [-7.939, 6.018, 14.87], [-8.427, 11.12, 15.143], [-10.372, 7.304, 14.962], [-10.964, 12.255, 15.087], [-3.393, 8.523, 15.122], [-3.172, 5.936, 14.699], [-3.684, 11.118, 15.089], [-5.614, 7.259, 14.848], [-6.248, 12.326, 15.066], [-8.146, 8.625, 15.02], [-8.694, 13.629, 15.041], [-10.734, 9.786, 14.3], [-4.463, 6.622, 16.962], [-4.968, 11.705, 17.044], [-6.909, 7.908, 16.967], [-7.413, 13.02, 17.043], [-9.431, 9.201, 16.992], [-9.925, 14.273, 16.997], [-2.444, 10.41, 17.011], [-2.746, 12.915, 17.075], [-4.704, 9.181, 16.998], [-5.198, 14.303, 17.064], [-7.137, 10.408, 16.985], [-9.175, 6.67, 16.954], [-9.648, 11.79, 17.069], [-11.641, 7.876, 17.102], [-3.935, 13.617, 19.045], [-5.949, 9.809, 19.045], [-7.964, 6.002, 19.045], [-8.421, 11.079, 19.045], [-10.435, 7.271, 19.045], [-10.893, 12.348, 19.045], [-3.478, 8.54, 19.045], [-3.248, 6.002, 19.045], [-3.706, 11.079, 19.045], [-5.72, 7.271, 19.045], [-6.178, 12.348, 19.045], [-8.192, 8.54, 19.045], [-8.65, 13.617, 19.045], [-10.664, 9.809, 19.045], [-4.484, 6.636, 21.066], [-4.942, 11.713, 21.066], [-6.956, 7.906, 21.066], [-7.414, 12.983, 21.066], [-9.428, 9.175, 21.066], [-9.886, 14.252, 21.066], [-2.47, 10.444, 21.066], [-2.699, 12.983, 21.066], [-4.713, 9.175, 21.066], [-5.171, 14.252, 21.066], [-7.185, 10.444, 21.066], [-9.199, 6.636, 21.066], [-9.657, 11.713, 21.066], [-11.671, 7.905, 21.066]]}, "notes_on_the_results": {"warnings": ["The ceramic's top, from which the height is taken, is at its highest B, and 0.30 Å above the bare face's. Of the atoms in its outer 1 Å, 8 of 8 B have risen by 0.16 to 0.30 Å and 2 of 4 Sc have sunk by 0.16 to 0.22 Å. The rest have kept their heights within 0.1 Å."]}, "run_times": ["search of a film's placings with PET-MAD (128 atoms): 91 s on 16 vCPUs (AMD EPYC).", "r²SCAN+rVV10 relaxation of a slab, 5 runs (56 to 128 atoms): 40 to 320 s each on 16 vCPUs (AMD EPYC, Intel Xeon)."]}